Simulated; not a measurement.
{"formula": "TlSb4F13", "space_group": "I-4", "property": "phonon spectrum", "method": {"name": "harmonic phonons by finite displacements in r²SCAN", "program": "The DFT code for the forces and phonopy 4.13 for the interpolation, with our own scripts for the force constants and sums", "known_error": "In our tests of r²SCAN on insulators without moments, the highest optical frequency at Γ, without any longitudinal shift, was typically 1.3% from the measured one (91 crystals) and the entropy at 298 K 1.2% (62), with nine in ten within about 6 and 4%, but one soft polar mode was 30% too low."}, "notes": ["The force constants are from frozen waves at 4 distinct wavevectors, on a superlattice that is at least 13 Å across.", "The LO–TO splitting is from Born charges and ε∞ found by perturbation theory with r²SCAN.", "The optical frequencies at Γ are without the shift of the longitudinal modes.", "The sums over the modes are given whether or not the crystal survives to each temperature, and leave out anharmonicity and thermal expansion.", "An instability between the calculated wavevectors could be missed, as could a weak one to a uniform strain.", "The Debye temperature is that of a Debye spectrum with the same mean frequency, and can lie far from the usual one, which rests on the sound waves.", "The dispersion's lines are in the reciprocal axes of the conventional cell, and run from Γ up to the wave that doubles the primitive cell. A point with * is interpolated, which is least sure for the lowest branches, and can make a real mode imaginary. At ζ = 0 the longitudinal modes have their shift for that direction.", "Wavevectors q are in the reciprocal axes of the conventional cell. After ≡ comes the shortest equivalent one.", "The vibrations are calculated without spin–orbit coupling, which can shift them with such heavy atoms.", "The remaining notes are on the crystal's structure and ground state.", "Without spin–orbit coupling, the gap in r²SCAN of a halide of Tl or Pb is typically about 10% too narrow."], "values": {"has_imaginary_modes": false, "highest_frequency_cm-1": 584, "optical_frequencies_at_gamma_cm-1": [33, 34, 34, 57, 57, 58, 70, 76, 80, 80, 88, 96, 108, 112, 112, 112, 123, 123, 132, 132, 145, 145, 147, 175, 178, 178, 189, 231, 234, 234, 237, 246, 246, 250, 258, 263, 288, 288, 300, 450, 450, 454, 476, 484, 490, 496, 496, 536, 554, 554, 577], "highest_longitudinal_frequency_at_gamma_cm-1": 584, "frequencies_at_zone_boundary_cm-1": {"q = (1/2, 1/2, 0)": [15, 26, 33, 34, 39, 50, 53, 59, 68, 70, 75, 75, 80, 85, 97, 101, 107, 112, 116, 127, 131, 132, 134, 136, 154, 161, 163, 173, 180, 199, 233, 236, 238, 243, 251, 251, 254, 264, 279, 288, 294, 295, 442, 458, 470, 474, 485, 494, 502, 518, 546, 548, 570, 583], "q = (1/2, 0, 1/2)": [22, 26, 34, 39, 44, 46, 57, 61, 62, 68, 74, 78, 82, 92, 100, 103, 110, 111, 115, 118, 122, 127, 130, 140, 146, 161, 164, 176, 180, 200, 231, 232, 237, 242, 252, 256, 259, 264, 277, 287, 295, 301, 449, 454, 458, 467, 489, 492, 502, 518, 541, 560, 568, 577], "q = (0, 0, 1) ≡ (1, 0, 0)": [26, 26, 40, 43, 43, 48, 59, 59, 66, 68, 74, 74, 79, 93, 98, 102, 102, 104, 115, 121, 121, 134, 139, 139, 145, 154, 171, 183, 186, 186, 234, 234, 237, 243, 247, 261, 261, 262, 288, 288, 292, 297, 446, 446, 462, 473, 495, 495, 510, 514, 553, 555, 571, 571]}, "dispersion_cm-1": {"(ζ, 0, 0)": {"ζ = 0": [0, 0, 0, 33, 34, 42, 57, 58, 63, 70, 76, 80, 86, 88, 96, 108, 112, 112, 117, 123, 125, 132, 132, 145, 147, 154, 175, 178, 189, 194, 231, 233, 237, 237, 246, 250, 258, 263, 275, 288, 293, 300, 450, 454, 476, 484, 484, 490, 496, 513, 536, 554, 577, 580], "ζ = 1/2*": [20, 22, 31, 36, 43, 44, 56, 59, 64, 71, 74, 78, 82, 89, 92, 105, 106, 111, 114, 124, 129, 130, 137, 138, 145, 160, 171, 179, 184, 189, 232, 234, 237, 243, 251, 253, 259, 264, 277, 285, 295, 299, 446, 452, 468, 475, 488, 495, 503, 515, 544, 554, 575, 576], "ζ = 1": [26, 26, 40, 43, 43, 48, 59, 59, 66, 68, 74, 74, 79, 93, 98, 102, 102, 104, 115, 121, 121, 134, 139, 139, 145, 154, 171, 183, 186, 186, 234, 234, 237, 243, 247, 261, 261, 262, 288, 288, 292, 297, 446, 446, 462, 473, 495, 495, 510, 514, 553, 555, 571, 571]}, "(ζ, ζ, 0)": {"ζ = 0": [0, 0, 0, 33, 34, 42, 57, 58, 63, 70, 76, 80, 86, 88, 96, 108, 112, 112, 117, 123, 125, 132, 132, 145, 147, 154, 175, 178, 189, 194, 231, 233, 237, 237, 246, 250, 258, 263, 275, 288, 293, 300, 450, 454, 476, 484, 484, 490, 496, 513, 536, 554, 577, 580], "ζ = 1/4*": [12, 16, 27, 34, 36, 44, 56, 60, 64, 68, 75, 81, 83, 85, 96, 105, 109, 112, 116, 126, 127, 131, 135, 141, 149, 153, 171, 176, 184, 197, 232, 235, 237, 240, 248, 253, 256, 263, 276, 288, 292, 299, 446, 457, 472, 478, 484, 495, 498, 516, 539, 552, 573, 582], "ζ = 1/2": [15, 26, 33, 34, 39, 50, 53, 59, 68, 70, 75, 75, 80, 85, 97, 101, 107, 112, 116, 127, 131, 132, 134, 136, 154, 161, 163, 173, 180, 199, 233, 236, 238, 243, 251, 251, 254, 264, 279, 288, 294, 295, 442, 458, 470, 474, 485, 494, 502, 518, 546, 548, 570, 583]}, "(0, 0, ζ)": {"ζ = 0": [0, 0, 0, 34, 34, 57, 57, 58, 70, 72, 80, 80, 84, 88, 96, 112, 112, 112, 114, 123, 123, 132, 137, 145, 145, 147, 178, 178, 189, 226, 233, 233, 237, 242, 246, 246, 250, 258, 263, 288, 288, 301, 450, 450, 456, 476, 490, 496, 496, 536, 547, 554, 554, 584], "ζ = 1/2*": [21, 21, 33, 33, 41, 54, 54, 59, 66, 70, 76, 76, 78, 95, 103, 103, 104, 113, 119, 119, 122, 125, 140, 143, 143, 151, 172, 175, 175, 200, 234, 234, 237, 239, 256, 256, 256, 262, 275, 292, 292, 301, 449, 449, 459, 473, 489, 489, 493, 527, 543, 565, 565, 575], "ζ = 1": [26, 26, 40, 43, 43, 48, 59, 59, 66, 68, 74, 74, 79, 93, 98, 102, 102, 104, 115, 121, 121, 134, 139, 139, 145, 154, 171, 183, 186, 186, 234, 234, 237, 243, 247, 261, 261, 262, 288, 288, 292, 297, 446, 446, 462, 473, 495, 495, 510, 514, 553, 555, 571, 571]}}, "density_of_states": {"bin_width_cm-1": 40, "percent_of_modes": [7, 15, 14, 12, 7, 6, 11, 6, 0, 0, 0, 7, 7, 4, 4]}, "mean_frequency_cm-1": 226, "mean_frequency_by_element_cm-1": {"Tl": 41, "Sb": 149, "F": 264}, "debye_temperature_of_the_mean_frequency_K": 433, "widest_gap_cm-1": 141, "branch_groups": [{"branches": 42, "range_cm-1": [0, 301], "kinetic_energy_percent": {"F": 68, "Sb": 25}}, {"branches": 12, "range_cm-1": [442, 584], "kinetic_energy_percent": {"F": 87, "Sb": 13}}], "zero_point_energy_meV_per_atom": 42.0, "vibrational_free_energy_meV_per_atom": {"50 K": 41, "100 K": 36, "200 K": 16, "298 K": -13, "600 K": -144, "1000 K": -375}, "vibrational_entropy_J_per_K_mol_atoms": {"50 K": 5.7, "100 K": 13.1, "200 K": 24.5, "298 K": 32.8, "600 K": 49.0, "1000 K": 61.4}, "isochoric_heat_capacity_J_per_K_mol_atoms": {"50 K": 7.8, "100 K": 13.6, "200 K": 19.4, "298 K": 21.8, "600 K": 24.0, "1000 K": 24.6}, "isochoric_specific_heat_at_298_K_J_per_g_K": 0.419, "mean_on_site_force_constant_N_per_m": {"Tl": 29, "Sb": 323, "F": 108}, "rms_displacement_along_one_axis_at_298_K_Å": {"Tl": 0.204, "Sb": 0.144, "F": 0.174}, "rms_displacement_along_one_axis_at_0_K_Å": {"Tl": 0.051, "Sb": 0.044, "F": 0.075}, "rms_displacement_by_axis_at_298_K_Å": {"Tl": {"c": 0.163, "perpendicular to c": 0.222}, "Sb": {"c": 0.149, "perpendicular to c": 0.141}, "F": {"c": 0.175, "perpendicular to c": 0.174}}}, "structure": {"cell": {"a": 9.559, "c": 6.564}, "sites": [["Tl", "2a", 0, 0, 0], ["Sb", "8g", 0.0218, 0.3003, 0.4958], ["F", "2c", 0, 0.5, 0.25], ["F", "8g", 0.0736, 0.8489, 0.6542], ["F", "8g", 0.0813, 0.3676, 0.904], ["F", "8g", 0.0993, 0.7653, 0.2774]], "relaxed_in": "r²SCAN", "starting_structure": "a measured one from the Crystallography Open Database"}, "ground_state": {"method": "r²SCAN", "program": "dft", "energy_above_hull_meV_per_atom": 0, "magnetic_order": "none"}, "notes_on_the_results": {"notes": ["The zone's boundary is listed only where a wave doubles the cell. The softest mode there has 51% of its kinetic energy on Sb, 29% on Tl and 20% on F. F moves furthest."]}, "run_times": {"this_property": ["r²SCAN single point, 29 runs (18 atoms, 32 k-points): 15 to 23 s each on 4 vCPUs (AMD EPYC), summing to 10 min.", "r²SCAN single point, 95 runs (36 atoms, 16 k-points): 8 to 19 s each on 16 vCPUs, summing to 22 min.", "r²SCAN DFPT permittivity and Born charges with their ground state (18 atoms, 32 k-points, further k-points of its own for the field's response): 10 s on 16 vCPUs (AMD EPYC).", "phonopy, phonon spectrum and thermal properties from given force constants (18 atoms): 17 s on 4 vCPUs (Intel Xeon).", "phonopy, phonon density of states from given force constants (18 atoms): 8 s on 4 vCPUs (Intel Xeon).", "phonopy, phonon dispersion from given force constants (18 atoms): 2 s on 4 vCPUs (Intel Xeon).", "Together these used 6.5 vCPU-hours."]}}